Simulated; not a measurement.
{"formula": "La6Co13Sn", "space_group": "I4/mcm", "property": "surface energy and work function", "of": {"face": "(0 0 1)", "terminations": ["Sn, with 2 La at 1.62 Å beneath it as cut", "2 La, with La at 1.93 Å beneath it as cut"]}, "method": {"name": "r²SCAN on a slab", "program": "dft", "known_error": "In our r²SCAN tests on four faces of Fe and Ni, work functions were 0.25 to 1.0 eV too low, and Fe's mean surface energy matched measurement; other magnets' are untested."}, "notes": ["The slab was started in the crystal's magnetic order, and no other was tried at the face.", "The surface stress is rough: in our test on one face of a metal, it went from 0.8 to 1.9 N/m with the mesh and the thickness.", "The moments are sizes, for each element's outermost atoms, however deep those lie. Each is within a sphere whose radius is about 0.4 of its atom's shortest bond, so a change in that bond at the face changes the value by that alone.", "The cut breaks 15.9 La–Sn (3.40 to 3.55 Å) and 6.3 La–La (3.84 Å) bonds per nm², for the two new faces together.", "The slab's two sides differ, so its energy and stress are their means, and any pair of numbers is in the order of the terminations.", "The slab is bare and stoichiometric. A learned potential (PET-OMat) chose its cut and starting positions, from which r²SCAN relaxed it, with its middle held. A reconstruction may have been missed, and no other thickness was tried.", "The values leave out spin–orbit coupling.", "The remaining notes are on the crystal's structure and ground state.", "r²SCAN puts the magnetic metals Cr, Fe and Co too low in energy beside many of their compounds, so one that has been made can seem unstable, most of all where that element is among its competing phases.", "r²SCAN can give a metal moments that are too large, or that the real one lacks, and can choose the wrong order."], "structure": {"cell": {"a": 7.942, "c": 24.147}, "sites": [["La", "8f", 0, 0, 0.1031], ["La", "16l", 0.1572, 0.6572, 0.1831], ["Co", "4d", 0, 0.5, 0], ["Co", "16k", 0.0641, 0.2094, 0], ["Co", "16l", 0.1122, 0.6122, 0.4143], ["Co", "16l", 0.1792, 0.6792, 0.0546], ["Sn", "4a", 0, 0, 0.25]], "relaxed_in": "r²SCAN", "starting_structure": "a calculated one from the Materials Project", "slab": {"atoms": 40, "thickness_A": 12.1, "surface_cell": {"a": 7.94, "b": 7.94, "gamma": 90.0}}}, "values": {"mean_surface_energy_J_per_m2": 0.97, "work_function_eV": [4.63, 2.57], "mean_tensile_surface_stress_averaged_over_directions_N_per_m": -0.4, "outer_atoms_move_out_from_slab_middle_A": [{"Sn": -0.2}, {"La": -0.33}], "moment_within_spheres_of_topmost_atoms_μB": [{"Co": 1.91}, {"Co": 1.78}], "their_moment_within_spheres_in_the_crystal_μB": [{"Co": 1.9}, {"Co": 1.9}]}, "ground_state": {"method": "r²SCAN", "program": "dft", "energy_above_hull_meV_per_atom": 11, "magnetic_order": "ferromagnetic"}, "notes_on_the_results": {"notes": ["Another cut of this face gives 0.94 J/m²."]}, "run_times": {"this_property": ["The learned potential PET-OMat, first guess at the structure, which DFT may not use (40 atoms): 9 s on 4 vCPUs (AMD EPYC).", "The learned potential PET-OMat, screening and relaxations of candidate slabs, 3 runs (at most 96 atoms): from 1.8 min (1 face) to 3.7 min (4 faces) on 16 vCPUs (AMD EPYC), summing to 7.8 min.", "r²SCAN relaxation in a fixed cell, 2 runs (40 atoms, 25 k-points, spin-polarised, cell with vacuum, 5 steps): 2.0 to 2.2 min each on 16 vCPUs (AMD EPYC).", "r²SCAN relaxation in a fixed cell, 4 runs (80 atoms, 15 k-points, spin-polarised, cell with vacuum): from 18 min (11 steps) to 42 min (15 steps) on 32 vCPUs, summing to 2.1 h.", "r²SCAN single point, 5 runs (40 atoms, spin-polarised): from 1.8 min (49 k-points, cell with vacuum) to 8.4 min (315 k-points) on 16 vCPUs, summing to 26 min.", "r²SCAN single point, 4 runs (80 atoms, spin-polarised, cell with vacuum): from 12 min (35 k-points) to 21 min (28 k-points) on 32 vCPUs (AMD EPYC), summing to 59 min.", "Together these used 108 vCPU-hours.", "These runs were for 6 cuts of its faces together."]}}